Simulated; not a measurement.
{"material": "amorphous Zr₂₉Ti₂₈Sr₂₃Si₂₀ oxide", "family": "amorphous high-κ oxides", "design": {"base": "Ti", "second": "Zr", "second_percent": 29, "third": "Sr", "third_percent": 23, "fourth": "Si", "fourth_percent": 20, "nitrogen": 0}, "nominal_atomic_percent": {"O": 63.9, "Si": 7.22, "Sr": 8.3, "Ti": 10.11, "Zr": 10.47}, "method": "One cell of this glass, which learned potentials quenched from the melt and DFT then relaxed. One cell's values scatter about the glass's. Springs kept the hot anions from pairing. So fast a quench leaves more disorder than a real glass has, and the composition may really crystallise or unmix. VASP then calculated the cells in r²SCAN+rVV10 at one k-point, without spin. A cell counts as relaxed if no force is over 0.15 eV/Å. A learned potential proposes how the ions follow a strain or a field, and directions in which it slides are pinned. That can leave one cell's modulus a fifth too high. The moduli are Voigt's averages, an upper bound. Neighbours are counted within 1.32 times the cation's usual distance to its three nearest anions, and their means are over the cations. The mean bond length averages each kind of bond's median. The formation energy is from the elements' crystals and molecules, whose runs had their own cutoff and k-meshes, with no correction. The electrons' responses are plain r²SCAN's. The spectrum is of independent electrons on a finer mesh, with the empty bands raised by HSE06's shift. Tauc's line is fitted where α is 30,000 to 200,000 per cm, and no gap is given where it ends well below the cells' lowest transitions. The index is at 633 nm, from ε∞ in a finite field, with that spectrum's dispersion.", "check_against_measurements": {"summary": "Against measurements on dense films and bulk glasses of oxides and oxynitrides, this method's mean error, and its root-mean-square error in a change, were: density 1% low and 5% (45 cases); Young's modulus 18% low and 21% (29 cases); index 1% high and 3% (34 cases); dielectric constant κ 3% low and 37% (76 cases); Tauc gap 13% low and 23% (31 cases, and 1 with no value). Over amorphous materials of all sorts, they were 1% high and 2% for 50 bond lengths, and 1% high and 13% for 53 coordination numbers. No formation energy or thermal conductivity was compared.", "properties": {"density": {"bar": "met", "least_change_taken_as_resolved": "12%"}, "Young's modulus": {"bar": "missed, with an error in a change of 21% (23% among films), against a bar of 11% and 64% for predicting no change", "least_change_taken_as_resolved": "26%"}, "refractive index": {"bar": "missed, with an error in a change of 4.1% among films, against a bar of 3.5% and 19% for predicting no change", "least_change_taken_as_resolved": "7%"}, "dielectric constant κ": {"bar": "missed, with an error in a change of 37% (45% among films), against a bar of 15% and 90% for predicting no change", "least_change_taken_as_resolved": "57%"}, "Tauc gap": {"bar": "missed, with an error in a change of 23%, against a bar of 9% and 39% for predicting no change", "least_change_taken_as_resolved": "26%"}, "mean bond length": {"bar": "missed, with an error in a change of 2.7% among films, against a bar of 2% and 22% for predicting no change", "least_change_taken_as_resolved": "4%"}, "mean coordination number": {"bar": "missed, with an error in a change of 13% (15% among films), against a bar of 10% and 69% for predicting no change", "least_change_taken_as_resolved": "17%"}}}, "atoms_in_the_cell": {"O": 64, "Si": 7, "Sr": 8, "Ti": 10, "Zr": 11}, "density_g_per_cm3": 4.243, "youngs_modulus_gpa": 104.875, "mean_coordination": 5.833, "mean_bond_length_angstrom": 2.13, "formation_energy_ev_per_atom": -3.396, "bulk_modulus_gpa": 87.592, "shear_modulus_gpa": 40.322, "failures": [], "structure_from_the_learned_potential": {"cubic_cell_side_angstrom": 11.049, "positions_angstrom": {"O": [[3.215, 0.994, 1.609], [10.549, 8.736, 3.733], [0.704, 1.28, 2.934], [6.011, 0.6, 2.131], [0.096, 5.184, 6.042], [6.317, 9.83, 11.027], [4.752, 9.519, 2.055], [5.465, 10.654, 4.782], [2.67, 9.876, 3.708], [1.513, 7.579, 2.177], [10.125, 7.567, 6.387], [9.366, 4.016, 7.359], [3.802, 4.708, 4.423], [4.753, 6.219, 7.207], [0.4, 9.071, 9.834], [10.942, 5.865, 0.43], [9.347, 8.346, 11.005], [3.782, 7.442, 3.605], [10.7, 1.531, 7.259], [4.617, 4.195, 2.074], [2.154, 7.526, 10.738], [4.359, 6.479, 1.183], [7.971, 1.468, 6.78], [9.433, 2.544, 2.004], [8.785, 6.958, 3.1], [5.662, 5.369, 9.739], [6.009, 8.994, 7.093], [0.451, 10.475, 5.5], [10.641, 3.385, 10.592], [1.874, 10.124, 8.044], [6.118, 3.269, 4.815], [6.668, 3.941, 7.653], [4.758, 0.059, 7.407], [7.433, 9.407, 2.281], [9.896, 9.727, 7.673], [6.391, 5.847, 3.366], [6.638, 1.188, 9.348], [8.362, 6.634, 8.056], [3.092, 5.114, 9.227], [8.279, 9.92, 5.629], [0.124, 6.072, 8.694], [9.378, 0.173, 10.175], [4.067, 3.465, 6.635], [2.851, 9.883, 0.08], [2.335, 4.115, 0.429], [1.179, 3.587, 8.006], [8.318, 4.728, 0.823], [9.606, 0.027, 3.758], [0.972, 2.922, 5.031], [8.351, 5.033, 4.927], [4.476, 0.621, 10.293], [3.933, 2.011, 4.275], [1.947, 1.194, 10.285], [0.061, 4.207, 2.742], [1.712, 7.811, 5.283], [0.295, 9.905, 1.608], [4.376, 8.802, 9.184], [5.694, 2.923, 0.222], [2.44, 7.706, 7.881], [3.889, 8.954, 5.901], [9.472, 2.476, 5.009], [7.733, 9.23, 8.9], [4.448, 2.956, 9.163], [7.488, 7.588, 5.123]], "Si": [[4.515, 3.332, 5.088], [2.963, 8.496, 4.546], [5.126, 10.102, 6.215], [7.758, 6.294, 4.153], [6.21, 10.116, 1.546], [5.408, 1.975, 10.026], [3.06, 0.466, 0.088]], "Sr": [[6.962, 3.053, 2.256], [2.598, 1.5, 7.887], [2.401, 3.183, 2.704], [8.849, 2.271, 9.029], [0.017, 6.405, 3.953], [2.386, 5.392, 6.675], [7.665, 6.659, 10.508], [11.002, 1.059, 0.564]], "Ti": [[2.27, 8.983, 9.445], [0.022, 3.239, 6.536], [0.266, 10.384, 3.374], [5.106, 4.551, 8.187], [9.997, 5.869, 7.377], [9.537, 9.606, 9.629], [4.242, 7.866, 7.592], [4.658, 5.736, 3.013], [10.004, 4.282, 1.046], [10.57, 2.571, 3.489]], "Zr": [[8.232, 8.373, 7.025], [4.229, 4.602, 11.039], [1.18, 4.689, 9.841], [4.284, 0.259, 3.24], [9.539, 0.491, 5.932], [0.643, 9.025, 6.774], [3.221, 8.137, 1.419], [8.596, 9.042, 3.809], [7.776, 3.352, 6.062], [5.966, 10.253, 9.104], [0.224, 7.903, 0.548]]}}, "structure_relaxed_by_dft": {"cubic_cell_side_angstrom": 11.003, "positions_angstrom": {"O": [[3.166, 1.01, 1.594], [10.551, 8.685, 3.726], [0.705, 1.271, 2.921], [5.958, 0.612, 2.1], [0.077, 5.16, 6.025], [6.287, 9.754, 10.977], [4.733, 9.473, 2.064], [5.442, 10.636, 4.745], [2.628, 9.824, 3.673], [1.517, 7.494, 2.165], [10.085, 7.536, 6.374], [9.313, 3.997, 7.342], [3.761, 4.706, 4.408], [4.744, 6.192, 7.142], [0.399, 9.014, 9.764], [10.882, 5.832, 0.435], [9.306, 8.328, 10.96], [3.779, 7.414, 3.583], [10.676, 1.526, 7.253], [4.581, 4.161, 2.073], [2.15, 7.473, 10.686], [4.369, 6.453, 1.167], [7.946, 1.443, 6.775], [9.367, 2.509, 1.979], [8.768, 6.93, 3.068], [5.631, 5.387, 9.694], [5.984, 8.97, 7.051], [0.495, 10.422, 5.489], [10.593, 3.364, 10.545], [1.898, 10.09, 8.027], [6.067, 3.259, 4.811], [6.625, 3.89, 7.649], [4.723, 0.074, 7.384], [7.422, 9.394, 2.271], [9.867, 9.721, 7.628], [6.384, 5.804, 3.316], [6.629, 1.184, 9.309], [8.312, 6.601, 8.042], [3.09, 5.097, 9.169], [8.24, 9.877, 5.605], [0.125, 6.074, 8.672], [9.331, 0.187, 10.146], [4.016, 3.46, 6.622], [2.848, 9.842, 0.069], [2.321, 4.108, 0.43], [1.166, 3.596, 7.974], [8.253, 4.707, 0.798], [9.602, 0.012, 3.75], [0.976, 2.92, 5.003], [8.335, 4.963, 4.864], [4.481, 0.625, 10.275], [3.869, 2.012, 4.264], [1.933, 1.199, 10.211], [0.02, 4.175, 2.722], [1.706, 7.75, 5.264], [0.348, 9.839, 1.592], [4.375, 8.738, 9.156], [5.714, 2.938, 0.219], [2.431, 7.671, 7.828], [3.865, 8.931, 5.866], [9.43, 2.45, 5.005], [7.716, 9.199, 8.857], [4.42, 2.949, 9.144], [7.472, 7.528, 5.107]], "Si": [[4.461, 3.325, 5.075], [2.946, 8.45, 4.523], [5.1, 10.082, 6.18], [7.742, 6.247, 4.118], [6.18, 10.076, 1.538], [5.405, 1.976, 9.991], [3.043, 0.475, 0.071]], "Sr": [[6.927, 3.053, 2.274], [2.555, 1.501, 7.824], [2.351, 3.204, 2.693], [8.811, 2.293, 9.024], [0.035, 6.352, 3.929], [2.362, 5.385, 6.646], [7.57, 6.692, 10.508], [10.969, 1.045, 0.567]], "Ti": [[2.281, 8.931, 9.41], [0.021, 3.23, 6.5], [0.329, 10.318, 3.361], [5.062, 4.543, 8.159], [9.941, 5.847, 7.371], [9.507, 9.58, 9.583], [4.236, 7.832, 7.555], [4.64, 5.708, 2.992], [9.938, 4.267, 1.03], [10.49, 2.53, 3.464]], "Zr": [[8.197, 8.338, 6.995], [4.221, 4.587, 10.991], [1.176, 4.67, 9.804], [4.234, 0.276, 3.214], [9.522, 0.468, 5.934], [0.663, 8.973, 6.773], [3.215, 8.101, 1.408], [8.589, 9.006, 3.79], [7.726, 3.322, 6.056], [5.951, 10.216, 9.061], [0.216, 7.864, 0.544]]}}, "run_times": ["melt and quench on the learned potential PET-MAD-S 1.6 (with VASP's single points, to correct its pressure), 6 runs (97 to 100 atoms): 6,992 to 9,070 s each on 4 vCPUs (AMD EPYC).", "r²SCAN+rVV10 relaxation in VASP, 6 runs (97 to 100 atoms): 316 to 1,124 s each on 16 vCPUs (AMD EPYC, Intel Xeon).", "r²SCAN response to a field in VASP, 4 runs (97 to 100 atoms): 1,753 to 2,219 s each on 16 vCPUs (AMD EPYC).", "r²SCAN+rVV10 force constants in VASP, 4 runs (97 to 100 atoms): 574 to 1,383 s each on 16 vCPUs (AMD EPYC, Intel Xeon).", "r²SCAN+rVV10 elastic constants in VASP, 4 runs (97 to 100 atoms): 832 to 1,100 s each on 16 vCPUs (AMD EPYC, Intel Xeon).", "HSE06 levels in VASP, 4 runs (97 to 100 atoms): 174 to 299 s each on 16 vCPUs (AMD EPYC, Intel Xeon).", "r²SCAN optical spectrum in VASP, 4 runs (97 to 100 atoms): 745 to 1,118 s each on 16 vCPUs (AMD EPYC).", "r²SCAN+rVV10 elastic constants in VASP, with no result, 2 runs: 895 to 1,016 s each on 16 vCPUs (Intel Xeon)."]}